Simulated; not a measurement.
{"formula": "Sn3As", "space_group": "Pmm2", "property": "Bader charges", "method": {"name": "r²SCAN+rVV10, with Bader's analysis of the density", "program": "our DFT code", "known_error": "In our tests on over 100 crystals, our DFT code's and VASP's mean charges of an element differed by 0.01 e in the median, and by about 0.3 e at most, in perchlorates, where our DFT code's match a calculation with all the electrons."}, "notes": ["Sites are numbered by element in the order of the structure's list, and are given only where an element's atoms differ by 0.05 e or more.", "A Bader charge is not an oxidation state: in a salt it's usually smaller, and in an alloy it also counts how the atoms share the space.", "Our own script averages the atoms' charges, and gives any maximum of the density on a bond between two like atoms of a non-metal or metalloid to those atoms.", "Electrons between the atoms, as in an electride, count as an atom's unless the density has a maximum there.", "The values leave out spin–orbit coupling."], "values": {"mean_charges_e": {"Sn": 0.24, "As": -0.71}, "charges_of_unlike_sites_e": {"Sn1": 0.01, "Sn2": 0.45, "Sn3": 0.25}, "mean_basin_volumes_Å3": {"Sn": 26.1, "As": 27.5}}, "structure": {"cell": {"a": 4.122, "b": 5.76, "c": 4.453}, "sites": [["Sn", "1a", 0, 0, 0], ["Sn", "1b", 0, 0.5, 0.1579], ["Sn", "1c", 0.5, 0, 0.515], ["As", "1d", 0.5, 0.5, 0.5575]], "relaxed_in": "r²SCAN+rVV10", "starting_structure": "a calculated one from the Alexandria database"}, "ground_state": {"method": "r²SCAN+rVV10", "program": "our DFT code", "energy_above_hull_meV_per_atom": 84, "magnetic_order": "none"}, "run_times": {"this_property": ["Our DFT code, r²SCAN+rVV10 single point with Bader charges (4 atoms, 1,920 k-points): 10 s on 16 vCPUs (AMD EPYC)."]}}